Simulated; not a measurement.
{"formula": "WNiPt2", "space_group": "I4/mmm", "property": "relaxed structure and formation energy", "method": {"name": "r²SCAN", "program": "dft", "known_error": "On alloys and other crystals with few anions or none in our tests, it missed measured formation enthalpies by 0.05 eV per atom and volumes by 1.5% on average. Its competing phases and elements may have used any of our builds. Put on one zero, their energies agreed within 0.13 meV per atom in nine of ten, but about one magnetic run in fifty ended in another state."}, "notes": ["A learned potential took the relaxation's first steps, and DFT finished it. No distortion of lower symmetry was looked for, except any that an order of spins or orbitals brings, so the crystal may be unstable against one.", "The values with spin–orbit coupling rest on a further run, with no atom moved. All the others leave it out.", "The hull is built from a list of measured and predicted phases of these elements, in the same method. Most of those were relaxed by a learned potential and then loosely by DFT, which in a few left the potential's cell as it was.", "In our tests the cohesive energies of 22 transition metals missed by 0.4 eV per atom on average, and a compound carries its elements' errors in proportion.", "The states at the Fermi level are averaged over about 0.1 eV.", "The formation energy is relative to bcc W, ferromagnetic fcc Ni and fcc Pt.", "Our list of phases has no other structure of this formula, so none was compared."], "values": {"formation_energy_eV_per_atom": -0.241, "energy_above_hull_meV_per_atom": 33, "cohesive_energy_eV_per_atom": 6.24, "band_gap_eV": 0.0, "states_at_fermi_level_per_eV_per_atom": 0.63, "unenhanced_sommerfeld_coefficient_mJ_per_K2_per_mol_of_atoms": 1.48, "density_g_per_cm3": 18.69, "volume_Å3_per_atom": 14.05, "magnetic_order": "none", "formation_energy_with_spin_orbit_eV_per_atom": -0.231, "band_gap_with_spin_orbit_eV": 0.0, "states_at_fermi_level_with_spin_orbit_per_eV_per_atom": 0.56, "dimensions_of_bonding": 3, "is_polar": false, "nearest_neighbours_Å": {"Pt–Pt": 2.69, "W–Ni": 2.69}, "neighbours": {"W": "4 Ni at 2.69 Å and 8 Pt at 2.72 Å [cuboctahedron]", "Ni": "4 W at 2.69 Å and 8 Pt at 2.72 Å [cuboctahedron]", "Pt": "4 Pt at 2.69 Å, 4 W at 2.72 Å and 4 Ni at 2.72 Å [cuboctahedron]"}, "shortest_distances_of_other_pairs_Å": {"W–W": 3.81, "Ni–Ni": 3.81}, "lowest_mixture_of_other_formulas": [{"formula": "W2Ni3Pt4", "space_group": "C2/m", "share_of_atoms": 0.75, "formation_energy_eV_per_atom": -0.249, "structure_is_from": "Alexandria"}, {"formula": "WPt2", "space_group": "Immm", "share_of_atoms": 0.25, "formation_energy_eV_per_atom": -0.348, "structure_is_from": "the Materials Project"}], "energy_above_that_mixture_meV_per_atom": 33}, "structure": {"cell": {"a": 3.807, "c": 7.758}, "sites": [["W", "2a", 0, 0, 0], ["Ni", "2b", 0, 0, 0.5], ["Pt", "4d", 0, 0.5, 0.25]], "relaxed_in": "r²SCAN", "before_relaxation": {"source": "a calculated one from the Alexandria database", "space_group": "I4/mmm", "cell": {"a": 3.839, "c": 7.839}, "sites": [["W", "2a", 0, 0, 0], ["Ni", "2b", 0, 0, 0.5], ["Pt", "4d", 0, 0.5, 0.25]]}}, "notes_on_the_results": {"notes": ["No lower state came from starting with parallel or opposed spins."]}, "run_times": {"relaxation_and_ground_state": ["The learned potential PET-OMat, first guess at the structure, which DFT may not use (4 atoms): 10 s on 4 vCPUs (Intel Xeon).", "r²SCAN single point, 8 runs: from 6 s (4 atoms, 600 k-points, light settings) to 29 s (8 atoms, 300 k-points, spin-polarised, light settings) on 4 vCPUs (Intel Xeon), summing to 1.8 min.", "r²SCAN relaxation (4 atoms, 800 k-points, 5 steps): 13 s on 4 vCPUs (Intel Xeon).", "r²SCAN relaxation (4 atoms, 3,888 k-points, 5 steps): 8 s on 16 vCPUs (Intel Xeon).", "r²SCAN single point with band energies (4 atoms, 800 k-points, bands at 301 k-points): 13 s on 4 vCPUs (Intel Xeon).", "r²SCAN single point with density of states (4 atoms, 15×15×15 k-mesh): 19 s on 4 vCPUs (Intel Xeon).", "r²SCAN+SOC single point with density of states (4 atoms, 15×15×15 k-mesh): 20 s on 16 vCPUs (Intel Xeon).", "Together these used 18 vCPU-minutes."]}}